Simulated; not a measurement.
{"formula": "MgRh6GeAs3", "space_group": "P-6m2", "property": "Bader charges", "method": {"name": "r²SCAN, with Bader's analysis of the density", "program": "our DFT code", "known_error": "In our tests on over 100 crystals, our DFT code's and VASP's mean charges of an element differed by 0.01 e in the median, and by about 0.3 e at most, in perchlorates, where our DFT code's match a calculation with all the electrons."}, "notes": ["Sites are numbered by element in the order of the structure's list, and are given only where an element's atoms differ by 0.05 e or more.", "A Bader charge is not an oxidation state: in a salt it's usually smaller, and in an alloy it also counts how the atoms share the space.", "Our own script averages the atoms' charges, and gives any maximum of the density on a bond between two like atoms of a non-metal or metalloid to those atoms.", "Electrons between the atoms, as in an electride, count as an atom's unless the density has a maximum there."], "values": {"mean_charges_e": {"Mg": 1.65, "Rh": -0.29, "Ge": 0.42, "As": -0.1}, "charges_of_unlike_sites_e": {"Rh1": -0.12, "Rh2": -0.46}, "mean_basin_volumes_Å3": {"Mg": 6.3, "Rh": 16.5, "Ge": 11.8, "As": 16.3}}, "structure": {"cell": {"a": 7.287, "c": 3.612}, "sites": [["Mg", "1a", 0, 0, 0], ["Rh", "3j", 0.5358, 0.4642, 0], ["Rh", "3k", 0.1933, 0.8067, 0.5], ["Ge", "1c", "1/3", "2/3", 0], ["As", "3k", 0.8127, 0.1873, 0.5]], "relaxed_in": "r²SCAN", "starting_structure": "a calculated one, made by putting other elements into a structure from the Materials Project or the Crystallography Open Database and relaxing it with the learned potential PET-OMat"}, "ground_state": {"method": "r²SCAN", "program": "our DFT code", "energy_above_hull_meV_per_atom": 3, "magnetic_order": "none"}, "run_times": {"this_property": ["Our DFT code, r²SCAN single point with Bader charges (11 atoms, 686 k-points): 42 s on 4 vCPUs (AMD EPYC)."]}}